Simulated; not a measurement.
{"formula": "Rb5PTe", "space_group": "P4/mmm", "property": "spin–orbit splittings at the band edges", "method": {"name": "r²SCAN with spin–orbit coupling", "program": "dft", "known_error": "In our tests on 11 semiconductors with no atom heavier than tellurium, r²SCAN's split-off energies were typically 5% under the measured ones (in Carrier and Wei, arXiv:cond-mat/0403409), while its gaps are usually too narrow, and its spin splittings have had only one test against measurement (Sakano et al., arXiv:1205.3005)."}, "notes": ["The bands, and so the gap, were made self-consistent with spin–orbit coupling, with no atom moved.", "The crystal has an inversion, which with time reversal keeps every level twofold, so no band's spins are split."], "caution": "The crystal's structure or ground state is in some doubt; see the notes after the results.", "structure": {"cell": {"a": 5.719, "c": 8.826}, "sites": [["Rb", "1a", 0, 0, 0], ["Rb", "4i", 0, 0.5, 0.295], ["P", "1b", 0, 0, 0.5], ["Te", "1c", 0.5, 0.5, 0]], "relaxed_in": "r²SCAN+rVV10", "starting_structure": "a guess, made by putting other elements into another crystal's structure, and relaxing or resizing it with learned potentials"}, "values": {"r²SCAN_gap_without_the_coupling_eV": 0.51, "r²SCAN_gap_with_the_coupling_eV": 0.51, "valence_top_at": "M", "conduction_bottom_at": "Γ", "valence_spin_splitting_meV": 0, "valence_spin_splitting_coefficient_α_eV_Å": 0, "conduction_spin_splitting_meV": 0, "conduction_spin_splitting_coefficient_α_eV_Å": 0}, "ground_state": {"method": "r²SCAN+rVV10", "program": "dft", "energy_above_hull_meV_per_atom": 0, "magnetic_order": "none"}, "notes_on_the_results": {"notes": ["Without the coupling, neither edge is a threefold level that lies clear of the other bands, so no split-off energy is given.", "The remaining notes are on the crystal's structure and ground state.", "In r²SCAN+rVV10, a gap as narrow as this crystal's is often half the real one, or less."]}, "run_times": {"this_property": ["r²SCAN single point, 2 runs (7 atoms): 7 s (36 k-points) and 11 s (150 k-points) on 4 vCPUs (Intel Xeon).", "r²SCAN single point with band energies, 2 runs (7 atoms, 72 k-points): 16 s (bands at 64 k-points) and 16 s (bands at 10 k-points) on 4 vCPUs (Intel Xeon).", "r²SCAN+SOC single point with band energies (7 atoms, 75 k-points, with a search for the band edges over many further k-points): 6 s on 16 vCPUs (Intel Xeon).", "Together these used 4.9 vCPU-minutes."]}}